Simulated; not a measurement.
{"formula": "Mg3TeO6", "space_group": "R-3", "property": "point defect", "of": {"defect": "Tm on Mg's site"}, "method": {"name": "HSE06 supercell at one k-point, with the atoms held where r²SCAN left them after a search in PBEsol, and corrected for its size, with the 4f electrons of Tm held in the core, as many as Tm³⁺ has", "program": "VASP 6.6.1, with our DFT code for the band gap and the permittivities, and pydefect 0.10.1 for the correction", "known_error": "This sort of defect wasn't checked systematically, but donors' levels deeper than 0.1 eV were 0.3 eV from measured ones on average, and anion vacancies' 0.5 eV; any level at which the 4f shell of Tm gains or loses an electron is missing, and so is any charge that needs one."}, "notes": ["Charges from +1 to −1 were calculated, in a supercell of 80 atoms whose images lie 10.3 Å apart. There, at one mean-value k-point, away from Γ, VASP relaxed eleven defect structures with PBEsol, and then, with r²SCAN, the best at each charge that the defect held. A relaxation stops, often at its first step in the second functional, once it is predicted to gain under 4 meV more in the first or 8 meV in the second, and that gain is counted. One that runs out of steps may have up to 50 meV left. The size correction (after Kumagai and Oba) uses a static permittivity of 7.6 to 9.2 by axis.", "VASP then ran HSE06 on three of the defect's structures and on the perfect cell, with the atoms held. Those are the states that were stable in r²SCAN or might become so, and the hybrid hasn't tested any other charge. The valence-band top is the perfect cell's highest level, moved by r²SCAN's step from its k-point to the true top, and the gap of 5.1 eV is HSE06's by our DFT code. These values leave out spin–orbit coupling, which hardly changes the ground state's gap.", "The 4f electrons of Tm are held in the core, so any band edge, level or trapping that they would bring is left out.", "This Tm has its usual valence at a charge of +1, so at −1 the last electrons may be trapped on the host's atoms beside it. Only the nearest neighbours are listed, so longer bonds may be left out.", "The remaining notes are on the crystal's structure and ground state.", "The gap in r²SCAN is typically 20 to 30% too narrow, by our tests."], "caution": "Some of these results are doubtful; see the notes after them.", "values": {"host_band_gap_eV": 5.1, "stable_charges": null, "transition_levels": [{"charges": "+1/-1", "above_valence_band_eV": null, "below_conduction_band_eV": null}]}, "structure": {"cell": {"a": 8.6, "c": 10.323}, "sites": [["Mg", "18f", 0.0404, 0.2654, 0.2111], ["Te", "3a", 0, 0, 0], ["Te", "3b", 0, 0, 0.5], ["O", "18f", 0.025, 0.1857, 0.8844], ["O", "18f", 0.0291, 0.2017, 0.4006]], "relaxed_in": "r²SCAN", "starting_structure": "a calculated one from the Materials Project"}, "ground_state": {"method": "r²SCAN", "program": "our DFT code", "energy_above_hull_meV_per_atom": 0, "magnetic_order": "none"}, "notes_on_the_results": {"notes": ["As the Fermi level rises through the gap, the defect's charge seems to go from +1 to −1. (+1/−1) isn't settled: at a charge of 0, the study in r²SCAN, with self-interaction taken out, traps its electron, and the hybrid binds it less than that study does, and by under 0.6 eV if at all, on a structure from that study. Whatever that state's energy, the charges +1 and −1 cross 4.60 eV above the valence-band top and 0.50 eV below the conduction-band bottom, so the donor level is at least that deep. The charge of −1 may not be stable at all, since the state at a charge of 0 may lie lower.", "Counting from the valence-band top, the study from r²SCAN's energies, in the same gap, has (+1/0) at 3.99 eV. That study's energy at a charge of 0 isn't plain r²SCAN's, whose self-interaction tends to spread a carrier. The trapped electron's energy is taken from its orbital, as calculated in the same structure without that carrier. Not all of that study's levels are settled.", "At a charge of +1, it has 6 O at 2.11 to 2.27 Å, where Mg had 6 O at 2.02 to 2.27 Å. At a charge of −1, it has 6 O at 2.11 to 2.27 Å, where Mg had 6 O at 2.02 to 2.27 Å.", "With self-interaction taken out, the study in r²SCAN traps an electron 1.11 eV from the conduction-band bottom, at a charge of 0. Methods can differ by half an eV or more on such a carrier, even on one structure.", "These further numbers aren't settled. A state at a charge of 0 isn't counted, since a carrier is bound less than in r²SCAN with its self-interaction taken out. If it is counted, then by HSE06's own states, at +1, 0 and −1, the metastable (+1/0) lies 0.35 eV below the conduction-band bottom.", "No starting structure put a second electron into the first one's distortion, so a state with two may lie lower than any here, which would deepen its level or add one.", "HSE06 often makes so wide a gap too narrow, by a few tenths of an eV or, in the widest, by over 2 eV, so levels may lie further from one edge or both than is given, and one just inside the true gap may be missed.", "The remaining notes are on the crystal's structure and ground state.", "Learned potentials relaxed some other structures of this formula and put them higher, and DFT didn't calculate them, so one may still be lower."]}, "run_times": {"this_property": ["Our DFT code, r²SCAN single point (20 atoms, 54 k-points): 5 s on 4 vCPUs (AMD EPYC 9R45).", "Our DFT code, HSE06 single point with band energies (20 atoms, 3×3×3 k-mesh, bands at 2 k-points): 34 s on 16 vCPUs (AMD EPYC).", "Our DFT code, r²SCAN single point with band energies (20 atoms, 108 k-points, bands at 4 k-points): 10 s on 4 vCPUs (AMD EPYC).", "Our DFT code, r²SCAN DFPT Γ-point phonons, permittivity and Born charges with their ground state (20 atoms, 54 k-points, further k-points of its own for the field's response): 30 s on 16 vCPUs (AMD EPYC).", "pydefect, finite-size charge corrections, 19 runs: 2 to 4 s each on 4 vCPUs (AMD EPYC), summing to 49 s.", "Its runs, timed or not, include those on the perfect crystal, and the semilocal search for the defect's structures."]}}